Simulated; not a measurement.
{"material": "amorphous Si oxynitride with 64% N", "nominal_atomic_percent": {"N": 38.55, "O": 21.69, "Si": 39.76}, "how_its_cells_were_made": "The learned potential PET-MAD-S 1.6 cooled 6 melts of about 98 atoms (starting temperature 3800 to 4400 K) at 83 to 98 K/ps, with its pressure corrected to DFT's, to 45% of their starting temperature, and then to 300 K in a few ps. VASP, in r²SCAN+rVV10 without spin, then relaxed each glass's atoms and volume at 0 K. Springs kept the hot anions from pairing. So fast a quench leaves more disorder than a real glass has, and the composition may really crystallise or unmix.", "cells": 6, "density": {"method": "The volume that VASP's r²SCAN+rVV10 gave after the learned potential's quench.", "known_error": "It was 4% from the measured density (root mean square) in 45 oxide glasses and dense films.", "g_per_cm3": 2.9}, "thermal_conductivity": {"method": "Calculated by the harmonic theory of Allen and Feldman, in r²SCAN+rVV10 without spin, by our plane-wave PAW DFT code. That relaxed each cell's atoms again at its volume, to 0.003 eV/Å, and found its force constants by perturbation theory, at 500 eV and Γ. They were interpolated to 4×4×4 wavevectors, with the long-ranged forces of the Born charges. A mode's diffusivity sums its couplings to the others by the heat flux, and we gave that sum's delta function a Gaussian's standard deviation of 1.7 to 1.9 meV, which is four spacings of the lower half of the modes. The modes have Bose–Einstein statistics, and the structure is frozen at every temperature. Anharmonicity, the long free paths of sound waves, any electrons' heat and a film's interfaces are left out.", "known_error": "It usually reads low, and it failed its check on films. For about 55 bulk oxide glasses at room temperature, it gave a median 0.8 of the measured value, and 0.65 to 1.1 for eight in ten. About a quarter of those were measured as diffusivities, which we multiplied by our own heat capacities. For 19 oxide and nitride films the median was 0.8 too, but that range was 0.5 to 1.6, and it predicted the changes between one laboratory's films no better than assuming none. In–Zn and In–Ga–Zn oxides read 0.45 to 0.75, and no oxide of Hf or Zr could be checked. Other temperatures are nearly unchecked, and the cold values can be much lower still, as Si₃N₄'s was at 100 K.", "numerical_tests": "In tests on three to fourteen oxide cells each, other k-points, a higher cutoff or HSE06 moved the value at 300 K by under 2%. Twice the atoms moved Al₂O₃'s by 2%, and SiO₂'s by −1 ± 8%. VASP's force constants, with our own sum, agreed within 3% in two cells.", "cautions": ["Some of these results are doubtful; see the notes after them."], "at_300_k_w_per_m_k": 1.27, "its_standard_error_over_the_cells": 0.03, "by_cell_at_300_k_w_per_m_k": {"1": 1.11, "2": 1.33, "3": 1.33, "4": 1.26, "5": 1.32, "6": 1.28}, "thermal_diffusivity_at_300_k_mm2_per_s": 0.63, "by_temperature_w_per_m_k": {"100 K": 0.468, "150 K": 0.754, "200 K": 0.975, "250 K": 1.14, "300 K": 1.27, "400 K": 1.45, "500 K": 1.55, "600 K": 1.62}, "notes_on_the_results": {"cautions": ["In every cell, halving or doubling the Gaussian changes the value at 100 K by 11 to 18%."]}}, "minimum_thermal_conductivity": {"method": "Cahill and Pohl's formula, for comparison, with the speeds of sound from Voigt's averages of VASP's r²SCAN+rVV10 elastic constants. For those a learned potential proposed how the ions follow a strain.", "known_error": "For about 75 oxides and nitrides, the value at 300 K was a median 1.0 times the measured one, and 0.7 to 1.6 for eight in ten. Such cells' Young's moduli average about a fifth under the measured ones, so the speeds are probably a tenth low.", "longitudinal_and_transverse_speeds_km_per_s": [9.11, 5.22], "at_300_k_w_per_m_k": 1.5, "at_high_temperature_w_per_m_k": 2.1}, "thermodynamics": {"method": "Our harmonic sums over the same r²SCAN+rVV10 modes of our DFT code, at constant volume.", "known_error": "They weren't checked against measurements. They leave out anharmonicity, expansion, the glass transition and the configurational entropy.", "heat_capacity_j_per_g_k": {"100 K": 0.177, "150 K": 0.328, "200 K": 0.468, "250 K": 0.592, "300 K": 0.696, "400 K": 0.854, "500 K": 0.96, "600 K": 1.03}, "vibrational_entropy_at_300_k_j_per_k_and_mole_of_atoms": 10.7, "zero_point_energy_mev_per_atom": 110.0}, "vibrations": {"method": "Our sums over the same harmonic r²SCAN+rVV10 modes and Allen–Feldman diffusivities of our DFT code, with the cells pooled. A participation ratio is 1 where all atoms share a mode's energy equally.", "known_error": "They weren't checked against measurements. In four cells of various glasses, VASP's wavenumbers agreed within about 5 cm⁻¹ (root mean square). So small a cell describes the lowest band poorly, and overstates a localised mode's participation ratio.", "columns": ["per cent of the modes", "their mean diffusivity in mm²/s", "per cent of the conductivity at 300 K", "their mean participation ratio at Γ", "per cent of the infrared intensity at Γ, by the Born charges of every cell"], "by_wavenumber_per_cm": {"0 to 100": [1.2, 2.283, 7.6, 0.21, 0.0], "100 to 200": [8.0, 0.925, 20.0, 0.46, 0.5], "200 to 300": [11.8, 0.757, 22.4, 0.48, 1.2], "300 to 400": [13.3, 0.674, 20.3, 0.49, 3.3], "400 to 500": [12.1, 0.538, 12.8, 0.48, 7.1], "500 to 600": [7.9, 0.462, 6.0, 0.43, 5.0], "600 to 700": [8.2, 0.394, 4.4, 0.38, 6.7], "700 to 800": [8.6, 0.255, 2.3, 0.32, 12.6], "800 to 900": [8.6, 0.226, 1.6, 0.25, 23.6], "900 to 1000": [7.9, 0.228, 1.1, 0.22, 21.2], "1000 to 1100": [6.7, 0.275, 0.9, 0.21, 11.4], "1100 to 1200": [4.1, 0.24, 0.4, 0.11, 5.2], "1200 to 1300": [1.5, 0.151, 0.1, 0.04, 1.8], "1300 to 1400": [0.1, 0.085, 0.0, 0.02, 0.2]}}, "dielectric_response": {"method": "Perturbation theory in r²SCAN+rVV10 by our DFT code, on a shifted 2×2×2 mesh, with the ions' part from the harmonic modes at Γ. One soft mode can dominate that part in a cell, so these are medians over every cell.", "known_error": "These weren't themselves checked against measurements. In 356 oxide cells both constants were a median 2% above those of a method in VASP, whose static constant erred by about 25% against measured oxides. That one was 1.6 to 1.8 times too high for five of nine films with much La or Zr, and only 0.4 to 0.6 of the four highest measured constants, those of Nb₂O₅, SrTa₂O₆, LaLuO₃ and a bismuth borate.", "electronic_dielectric_constant": 3.49, "static_dielectric_constant": 7.31, "mean_born_charges_e": {"N": -2.3, "O": -1.93, "Si": 3.29}}, "run_times": ["r²SCAN+rVV10 relaxation, perturbation theory with a field and Allen–Feldman sums in our DFT code, 6 runs (98 to 101 atoms): 317 to 342 s each on 16 vCPUs (AMD EPYC)."]}